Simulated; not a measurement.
{"formula": "BaNiSi", "space_group": "P2_13", "property": "relaxed structure and formation energy", "method": {"name": "r²SCAN", "program": "dft", "known_error": "On alloys and other crystals with few anions or none in our tests, it missed measured formation enthalpies by 0.05 eV per atom and volumes by 1.5% on average. Its competing phases and elements may have used any of our builds. Put on one zero, their energies agreed within 0.13 meV per atom in nine of ten, but about one magnetic run in fifty ended in another state."}, "notes": ["A learned potential took the relaxation's first steps, and DFT finished it. No distortion of lower symmetry was looked for, except any that an order of spins or orbitals brings, so the crystal may be unstable against one.", "The hull is built from a list of measured and predicted phases of these elements, in the same method. Most of those were relaxed by a learned potential and then loosely by DFT, which in a few left the potential's cell as it was.", "In our tests the cohesive energies of 22 transition metals missed by 0.4 eV per atom on average, and a compound carries its elements' errors in proportion.", "The states at the Fermi level are averaged over about 0.1 eV.", "The formation energy is relative to bcc Ba, ferromagnetic fcc Ni and diamond Si."], "caution": "Some of these results are doubtful; see the notes after them.", "structure": {"cell": {"a": 6.468}, "sites": [["Ba", "4a", 0.1046, 0.1046, 0.1046], ["Ni", "4a", 0.8488, 0.8488, 0.8488], ["Si", "4a", 0.3991, 0.3991, 0.3991]], "relaxed_in": "r²SCAN", "before_relaxation": {"source": "a calculated one from the Alexandria database", "space_group": "P2_13", "cell": {"a": 6.513}, "sites": [["Ba", "4a", 0.1081, 0.1081, 0.1081], ["Ni", "4a", 0.8466, 0.8466, 0.8466], ["Si", "4a", 0.4004, 0.4004, 0.4004]]}}, "values": {"formation_energy_eV_per_atom": -0.513, "energy_above_hull_meV_per_atom": 25, "cohesive_energy_eV_per_atom": 4.3, "band_gap_eV": 0.0, "states_at_fermi_level_per_eV_per_atom": 0.23, "unenhanced_sommerfeld_coefficient_mJ_per_K2_per_mol_of_atoms": 0.54, "density_g_per_cm3": 5.5, "volume_Å3_per_atom": 22.55, "magnetic_order": "none", "dimensions_of_bonding": 3, "is_polar": false, "nearest_neighbours_Å": {"Ni–Si": 2.31, "Ba–Ni": 2.87}, "neighbours": {"Ba": "4 Ni (1 at 2.87 and 3 at 3.34 Å) and 7 Si (1 at 3.30, 3 at 3.47 and 3 at 3.52 Å)", "Ni": "3 Si at 2.31 Å and 4 Ba (1 at 2.87 and 3 at 3.34 Å)", "Si": "3 Ni at 2.31 Å and 7 Ba (1 at 3.30, 3 at 3.47 and 3 at 3.52 Å)"}, "shortest_distances_of_other_pairs_Å": {"Ba–Ba": 3.98, "Si–Si": 3.99, "Ni–Ni": 3.99}, "lowest_mixture_of_other_formulas": [{"formula": "BaNi2Si2", "space_group": "Cmcm", "share_of_atoms": 0.417, "formation_energy_eV_per_atom": -0.594, "structure_is_from": "the Materials Project"}, {"formula": "BaNi2Si", "space_group": "Pmmn", "share_of_atoms": 0.333, "formation_energy_eV_per_atom": -0.467, "structure_is_from": "OQMD"}, {"formula": "Ba2Si", "space_group": "Pnma", "share_of_atoms": 0.25, "formation_energy_eV_per_atom": -0.448, "structure_is_from": "the Materials Project"}], "energy_above_that_mixture_meV_per_atom": 2}, "notes_on_the_results": {"notes": ["The crystal lies 25 meV per atom above another structure of this formula, one from our own calculations in space group C2/m. That structure has a formation energy of −0.538 eV per atom and 27.5 Å³ per atom, and is listed with 6 atoms in its primitive cell. On its own mesh of k-points, that structure's gap is zero in r²SCAN.", "The relaxed crystal is itself among the listed phases, one built by analogy with a form of BaPdSi.", "No lower state came from starting with parallel spins.", "It has no gap, as the valence and conduction bands overlap, by at least 0.53 eV."]}, "run_times": {"relaxation_and_ground_state": ["The learned potential PET-OMat, first guess at the structure, which DFT may not use (12 atoms): 8 s on 4 vCPUs (Intel Xeon).", "r²SCAN single point, 5 runs (12 atoms): from 10 s (128 k-points, light settings) to 27 s (432 k-points) on 4 vCPUs (Intel Xeon), summing to 90 s.", "r²SCAN relaxation (12 atoms, 128 k-points, 4 steps): 22 s on 4 vCPUs (Intel Xeon).", "r²SCAN single point with band energies, 2 runs (12 atoms, 250 k-points): 18 s (bands at 164 k-points) and 20 s (bands at 58 k-points) on 16 vCPUs (Intel Xeon).", "r²SCAN single point with band energies (12 atoms, 250 k-points, bands at 14 k-points): 26 s on 4 vCPUs (Intel Xeon).", "Together these used 20 vCPU-minutes."]}}